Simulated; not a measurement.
{"formula": "ZnIn2Te3Se", "space_group": "P1", "property": "point defect", "of": {"defect": "N on Te's site", "site": ["Te", "1a", 0.393, 0.3567, 0.7263]}, "method": {"name": "DD-RSH-CAM supercell at one k-point, with the atoms held where r²SCAN+rVV10 left them after a search in PBEsol, and corrected for its size", "program": "VASP 6.6.1, with our DFT code for the band gap and the permittivities, and pydefect 0.10.1 for the correction", "known_error": "Four deep acceptors' levels were 0.4 to 1.2 eV deeper than measured."}, "notes": ["Only the nearest neighbours are listed, so longer bonds may be left out.", "The remaining notes are on the crystal's structure and ground state.", "The gap in r²SCAN+rVV10 is typically 20 to 30% too narrow, by our tests.", "With spin–orbit coupling a gap in r²SCAN+rVV10 is usually too narrow, so it needn't be nearer the real one than the gap without."], "structure": {"cell": {"a": 6.047, "b": 6.06, "c": 7.409, "alpha": 65.96, "beta": 65.98, "gamma": 89.43}, "sites": [["Zn", "1a", 0, 0, 0], ["In", "1a", 0.2355, 0.7572, 0.4841], ["In", "1a", 0.4818, 0.5195, 0.9975], ["Te", "1a", 0.393, 0.3567, 0.7263], ["Te", "1a", 0.6425, 0.1416, 0.2621], ["Te", "1a", 0.8585, 0.9348, 0.7283], ["Se", "1a", 0.0877, 0.6283, 0.247]], "relaxed_in": "r²SCAN+rVV10", "starting_structure": "a calculated one from the Open Quantum Materials Database"}, "values": {"host_band_gap_eV": 1.89, "stable_charges": [0, -1], "further_charges_may_be_stable": true, "transition_levels": [{"charges": "0/-1", "above_valence_band_eV": 0.7, "below_conduction_band_eV": 1.2}]}, "ground_state": {"method": "r²SCAN+rVV10", "program": "our DFT code", "energy_above_hull_meV_per_atom": 9, "magnetic_order": "none"}, "notes_on_the_results": {"notes": ["Charges from +1 to −1 were calculated, in a supercell of 49 atoms whose images lie 11.3 Å apart. There, at one mean-value k-point, away from Γ, VASP relaxed twelve defect structures with PBEsol, and then, with r²SCAN+rVV10, the best at each charge that the defect held. A relaxation stops, often at its first step in the second functional, once it is predicted to gain under 4 meV more in the first or 8 meV in the second, and that gain is counted. One that runs out of steps may have up to 50 meV left. The size correction (after Kumagai and Oba) uses a static permittivity of 11.1 to 11.8 by axis. Of three sites it is on the one that is lowest at a charge of −1, by 0.02 and 0.10 eV in PBEsol. Its other charges were started only there, and on another site its levels may differ.", "VASP then ran DD-RSH-CAM on three of the defect's structures and on the perfect cell, with the atoms held. Those are the states that were stable in r²SCAN or might become so, and the hybrid hasn't tested any other charge. The valence-band top is the perfect cell's highest level, moved by r²SCAN's step from its k-point to the true top, and the gap of 1.9 eV is DD-RSH-CAM's by our DFT code. These values leave out spin–orbit coupling, which narrows the ground state's gap by 0.21 eV. DD-RSH-CAM's share of exact exchange falls from 100% at short range to 12% at long range, which is the inverse of the crystal's electronic permittivity, and is half way between at 0.4 Å.", "As the Fermi level rises through the gap, the defect's charge goes from 0 to −1. (0/−1) lies 0.70 eV above the valence-band top and 1.20 eV below the conduction-band bottom. No positive state was found to be stable in the gap (but no starting structure put a second hole into the first one's distortion).", "Counting from the valence-band top, the study from r²SCAN+rVV10's energies, in HSE06's gap of 1.6 eV, has (0/−1) at 0.38 eV. That puts (0/−1) 1.26 eV below HSE06's conduction-band bottom. That study's energy at a charge of 0 isn't plain r²SCAN's, whose self-interaction tends to spread a carrier. The trapped hole's energy is taken from its orbital, as calculated in the same structure without that carrier.", "At a charge of −1, it has 1 Zn at 1.92 Å and 2 In at 2.10 Å, where Te had 1 Zn at 2.65 Å and 2 In at 2.79 Å, and lies 0.6 Å off the site. At a charge of 0, with one unpaired electron and 78% of the atoms' spin on one N, it has 1 Zn at 1.95 Å and 2 In at 2.15 Å, where Te had 1 Zn at 2.65 Å and 2 In at 2.79 Å, and lies 0.8 Å off the site.", "With self-interaction taken out, the study in r²SCAN traps a hole 0.38 eV from the valence-band top, at a charge of 0. Methods can differ by half an eV or more on such a carrier, even on one structure."]}, "run_times": {"this_property": ["Our DFT code, r²SCAN DFPT permittivity and Born charges with their ground state (7 atoms, 120 k-points, 448-point k-mesh for the density and further k-points of its own for the field's response): 2.9 min on 16 vCPUs (AMD EPYC).", "Our DFT code, RPA@r²SCAN dielectric matrix at one q-point with its ground state (7 atoms, 4 k-points, 928 empty bands, 150 eV screening cutoff): 23 s on 16 vCPUs (AMD EPYC).", "Our DFT code, DD-RSH-CAM single point (7 atoms, 100 k-points): 2.9 min on 32 vCPUs (Intel Xeon).", "Our DFT code, DD-RSH-CAM's screened stand-in single point with band energies (7 atoms, 100 k-points, bands at 3 k-points): 3.7 min on 32 vCPUs (Intel Xeon).", "Our DFT code, r²SCAN single point, 2 runs (7 atoms): 15 s (48 k-points) and 35 s (180 k-points) on 4 vCPUs (AMD EPYC).", "Our DFT code, r²SCAN single point with band energies (7 atoms, 48 k-points, bands at 196 k-points): 14 s on 16 vCPUs (AMD EPYC).", "Our DFT code, r²SCAN single point with band energies (7 atoms, 48 k-points, bands at 22 k-points): 16 s on 4 vCPUs (AMD EPYC).", "Our DFT code, HSE06 single point with band energies (7 atoms, 100 k-points, bands at 3 k-points): 2.4 min on 32 vCPUs (Intel Xeon).", "Our DFT code, r²SCAN single point with band energies (7 atoms, 100 k-points, bands at 4 k-points): 20 s on 4 vCPUs (Intel Xeon).", "Our DFT code, r²SCAN DFPT Γ-point phonons, permittivity and Born charges with their ground state (7 atoms, 120 k-points, 448-point k-mesh for the density and further k-points of its own for the field's response): 4.7 min on 16 vCPUs (Intel Xeon).", "pydefect, finite-size charge corrections, 18 runs: 2 s each on 4 vCPUs (Intel Xeon), summing to 36 s.", "Its runs, timed or not, include those on the perfect crystal, and the semilocal search for the defect's structures."]}}